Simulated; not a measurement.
{"formula": "Ba2Ag3InSb4", "space_group": "P-4m2", "property": "relaxed structure and formation energy", "method": {"name": "r²SCAN+rVV10", "program": "dft"}, "notes": ["A learned potential took the relaxation's first steps, and DFT finished it. No distortion of lower symmetry was looked for, except any that an order of spins or orbitals brings, so the crystal may be unstable against one.", "The values with spin–orbit coupling rest on a further run, with no atom moved. All the others leave it out.", "The hull is built from a list of measured and predicted phases of these elements, in the same method. Most of those were relaxed by a learned potential and then loosely by DFT, which in a few left the potential's cell as it was.", "In our tests the cohesive energies of 22 transition metals missed by 0.4 eV per atom on average, and a compound carries its elements' errors in proportion.", "The states at the Fermi level are averaged over about 0.1 eV.", "A label such as Ag1 counts that element's sites, in the structure's order.", "The formation energy is relative to bcc Ba, fcc Ag, fcc In and rhombohedral Sb.", "Our list of phases has no other structure of this formula, so none was compared."], "structure": {"cell": {"a": 4.99, "c": 11.286}, "sites": [["Ba", "2g", 0, 0.5, 0.2589], ["Ag", "1a", 0, 0, 0], ["Ag", "2g", 0, 0.5, 0.6218], ["In", "1b", 0.5, 0.5, 0], ["Sb", "1c", 0.5, 0.5, 0.5], ["Sb", "1d", 0, 0, 0.5], ["Sb", "2g", 0, 0.5, 0.8645]], "relaxed_in": "r²SCAN+rVV10", "before_relaxation": {"source": "a calculated one from the Alexandria database", "space_group": "P-4m2", "cell": {"a": 5.038, "c": 11.524}, "sites": [["Ba", "2g", 0, 0.5, 0.26], ["Ag", "1a", 0, 0, 0], ["Ag", "2g", 0, 0.5, 0.6231], ["In", "1b", 0.5, 0.5, 0], ["Sb", "1c", 0.5, 0.5, 0.5], ["Sb", "1d", 0, 0, 0.5], ["Sb", "2g", 0, 0.5, 0.8642]]}}, "values": {"formation_energy_eV_per_atom": -0.566, "energy_above_hull_meV_per_atom": 44, "cohesive_energy_eV_per_atom": 3.34, "band_gap_eV": 0.0, "states_at_fermi_level_per_eV_per_atom": 0.22, "unenhanced_sommerfeld_coefficient_mJ_per_K2_per_mol_of_atoms": 0.52, "density_g_per_cm3": 7.09, "volume_Å3_per_atom": 28.1, "magnetic_order": "none", "formation_energy_with_spin_orbit_eV_per_atom": -0.567, "band_gap_with_spin_orbit_eV": 0.0, "states_at_fermi_level_with_spin_orbit_per_eV_per_atom": 0.22, "dimensions_of_bonding": 3, "is_polar": false, "nearest_neighbours_Å": {"Ag–Sb": 2.74, "In–Sb": 2.93, "Ba–Sb": 3.69}, "neighbours": {"Ba": "8 Sb (4 at 3.69 and 4 at 3.79 Å), 6 Ag (4 at 3.78 and 2 at 3.84 Å) and 2 In at 3.84 Å [1 more Sb at 4.45 Å]", "Ag1": "4 Sb at 2.93 Å, 4 In at 3.53 Å and 4 Ba at 3.84 Å", "Ag2": "5 Sb (1 at 2.74 and 4 at 2.85 Å) and 4 Ba at 3.78 Å", "In": "4 Sb at 2.93 Å, 4 Ag at 3.53 Å and 4 Ba at 3.84 Å", "Sb1 and Sb2": "4 Ag at 2.85 Å, 4 Sb at 3.53 Å and 4 Ba at 3.69 Å", "Sb3": "3 Ag (1 at 2.74 and 2 at 2.93 Å), 2 In at 2.93 Å and 4 Ba at 3.79 Å [1 more Ba at 4.45 Å]"}, "lowest_mixture_of_other_formulas": [{"formula": "BaAg2Sb2", "space_group": "C2/m", "share_of_atoms": 0.5, "formation_energy_eV_per_atom": -0.583, "structure_is_from": "our own calculations"}, {"formula": "BaAgSb", "space_group": "P6_3/mmc", "share_of_atoms": 0.3, "formation_energy_eV_per_atom": -0.925, "structure_is_from": "the Materials Project"}, {"formula": "InSb", "space_group": "F-43m", "share_of_atoms": 0.2, "formation_energy_eV_per_atom": -0.201, "structure_is_from": "the Materials Project"}], "energy_above_that_mixture_meV_per_atom": 44}, "notes_on_the_results": {"notes": ["No lower state came from starting with parallel spins."], "on_the_method": {"known_error": "On compounds with a large volume per atom in our tests, it missed measured formation enthalpies by 0.06 eV per atom and volumes by 1.7% on average. Its competing phases and elements may have used any of our builds. Put on one zero, their energies agreed within 0.13 meV per atom in nine of ten, but about one magnetic run in fifty ended in another state."}}, "run_times": {"relaxation_and_ground_state": ["The learned potential PET-MAD, first guess at the structure, which DFT may not use (10 atoms): 16 s on 4 vCPUs (AMD EPYC).", "r²SCAN+rVV10 single point, 5 runs (10 atoms): from 16 s (128 k-points, light settings) to 33 s (294 k-points) on 4 vCPUs (AMD EPYC), summing to 2.1 min.", "r²SCAN+rVV10 relaxation (10 atoms, 128 k-points, 5 steps): 12 s on 16 vCPUs (AMD EPYC).", "r²SCAN+rVV10 single point with band energies (10 atoms, 192 k-points, bands at 102 k-points): 17 s on 16 vCPUs (AMD EPYC).", "r²SCAN+rVV10 single point with density of states (10 atoms, 64 k-points, 512-point k-mesh for the density of states): 12 s on 16 vCPUs (AMD EPYC).", "r²SCAN+rVV10+SOC single point with density of states (10 atoms, 64 k-points, 512-point k-mesh for the density of states): 31 s on 16 vCPUs (AMD EPYC).", "Together these used 29 vCPU-minutes."]}}